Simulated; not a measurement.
{"material": "amorphous La₀.₇B₀.₃O₁.₅ on Si", "family": "amorphous insulators on silicon, germanium and other cubic channels", "design": {"channel": "Si", "host": "La", "guest": "B", "share": 0.3, "nitrogen": 0}, "what": "band alignment of amorphous La₀.₇B₀.₃O₁.₅ and Si(001), as the mean of 10 stacks", "method": "A stack is periodic, with two abrupt interfaces on Si(001), and has no native oxide, interlayer, hydrogen or fixed charge. The insulator has just enough extra anions to take the electrons of the faces' cut bonds. The insulator was melted and quenched between the faces by the learned potential PET-MAD, with every mass set to 25 u, under restraints that keep the channel whole, its back bonds free of anions, the anions apart and the film unpolarised. Then r²SCAN relaxed it for up to about eight steps at one k-point, with the channel's inner planes held, and lined up the two sides by the potentials at their atoms. The insulator's edges are medians over 6 cells of the glass alone, which PET-MAD quenched and r²SCAN relaxed. They are from PBE0 with 1/ε∞ of exact exchange, in one snapshot of PET-MAD's zero-point and 300 K vibrations. The channel's edges are HSE06's at r²SCAN's lattice, with the valence edge raised as spin–orbit coupling raises r²SCAN's. The code is our DFT code, but for the channel's lattice and spin–orbit shift and the glass's ε∞, which are VASP's. The optical permittivity is from r²SCAN in VASP.", "check_against_measurements": {"summary": "This method failed its check, against internal photoemission from one group on 12 channels and photoemission from seven groups on silicon. Between channels, a change in the insulator's conduction edge over the channel's valence edge was 0.68 eV off (root mean square), where 0.5 was allowed and predicting no change gives 0.70. A change of insulator was 0.69 eV off for electrons, against 0.64, and 0.87 for holes, against 0.92. Without silica, both were about twice as far off as predicting no change. Against internal photoemission, the conduction edges of insulators other than silica lay 0.5 eV too low on silicon, on average, and 0.5 eV too high on germanium. Barriers for holes were 0.7 eV too high on average, and Al₂O₃'s and HfO₂'s on silicon 0.9 to 2.3 eV too high. Nine of the alloy channels weren't compared, SiGe among them. The channel's gap, which the barrier for electrons subtracts, is unchecked, as are the density, the permittivity and the bonds.", "properties": {}}, "caveats": ["The potential feels no long-range field, and it sets where the ions near the interface end up, and so the interface's dipole. Melting eight pairs again in r²SCAN moved their mean barriers by up to 0.7 eV, and the standard errors leave that out.", "A stack has a gap if r²SCAN gives it over 0.3 eV at its one k-point. The others are averaged in, and the mean is unsound if they are the majority.", "By our own rule, a cell is partly crystallised if its cations' strongest Bragg peak is over half a perfect crystal's. Glassy ones have 0.15 to 0.4 of it, and some lie between.", "The hybrid's gaps of these glasses can miss those of real films by about 2 eV either way. Silica's is 9.9 eV against a measured 8.9 (Afanas'ev and Stesmans, 2000)."], "against_photoemission": "This very pair wasn't compared. In the check's AlLaO₃ on Si, the insulator's conduction edge over the channel's valence edge is within 0.1 eV of one group's measured value, and the barrier for holes is 0.36 eV above what follows from that group's gap of the insulator. In the check's LaLuO₃ on Si, the insulator's conduction edge over the channel's valence edge is 0.12 eV below one group's measured value, and the barrier for holes is 0.21 eV above what follows from that group's gap of the insulator. In the check's LaScO₃ on Si, the insulator's conduction edge over the channel's valence edge is 0.18 eV below one group's measured value, and the barrier for holes is within 0.1 eV of what follows from that group's gap of the insulator. This design may miss by another amount.", "percent_of_stacks_with_a_gap": 70.0, "channel_gap_ev": 1.117, "values": {"electron_barrier_ev": 2.411, "hole_barrier_ev": 2.474, "insulator_gap_ev": 6.002, "density_g_cm3": 5.44, "optical_permittivity": 3.713}, "standard_errors_of_sampling": {"electron_barrier_ev": 0.114, "hole_barrier_ev": 0.114, "insulator_gap_ev": 0.096, "density_g_cm3": 0.031, "optical_permittivity": 0.017}, "standard_deviation_between_stacks_ev": 0.315, "with_the_glass_edges_from": {"r2scan": {"electron_barrier_ev": 1.674, "hole_barrier_ev": 1.413}, "hse06": {"electron_barrier_ev": 2.083, "hole_barrier_ev": 2.091}, "dielectric_dependent_pbe0_at_rest": {"electron_barrier_ev": 2.507, "hole_barrier_ev": 2.6}}, "partly_crystallised_but_counted_with_the_rest": {"stacks": "0 of 10", "cells_of_the_glass": "0 of 6"}, "definitions": "The barrier for holes is the channel's valence edge less the insulator's, and that for electrons is the insulator's conduction edge less the channel's. By our own rule, the glass's valence edge passes over one filled level for every 20 anions, which in oxides usually puts it 0.2 to 0.7 eV under the highest, and with nitrogen can put it further. Its conduction edge passes over up to as many empty levels that are spread over fewer than ten atoms.", "run_times": ["r²SCAN and HSE06 on the channel's crystal in our DFT code (8 atoms): 26 s on 16 vCPUs (Intel Xeon).", "melt, quench and vibrations of the glass with PET-MAD, 6 runs (100 atoms): 1,218 to 2,133 s each on 4 vCPUs (AMD EPYC, Intel Xeon).", "r²SCAN relaxation of the glass in our DFT code, 6 runs (100 atoms): 133 to 934 s each on 16 vCPUs (AMD EPYC, Intel Xeon).", "levels of the glass in our DFT code, once with HSE06 and twice with dielectric-dependent PBE0, 6 runs (100 atoms): 219 to 405 s each on 16 vCPUs (AMD EPYC, Intel Xeon).", "melt and quench of the insulator on the channel with PET-MAD, 10 runs (214 atoms): 681 to 6,609 s each on 16 vCPUs (AMD EPYC, Intel Xeon).", "r²SCAN relaxation of the stack in our DFT code, 10 runs (214 atoms): 120 to 670 s each on 16 vCPUs (AMD EPYC, Intel Xeon)."]}